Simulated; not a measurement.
{"formula": "RbNiUTe3", "space_group": "P2_1/m", "property": "band gap", "method": {"name": "HSE06, without phonons or spin–orbit coupling", "program": "dft", "known_error": "We have no test on such magnets, and in our tests on four magnetic dioxides of actinides HSE06 missed the measured gap by 0.3 eV on average."}, "notes": ["The least direct gap is taken within one spin.", "HSE06's band edges were sought on its k-mesh, at points where the ground state's bands lie at or near their edges, and where its own levels pointed to a narrower gap. So a place that symmetry doesn't fix is usually taken from those bands, and is only rough.", "HSE06 can open a false gap in a magnetic chalcogenide, pnictide or intermetallic compound of V, Cr, Fe, Co or Ni that is really a metal, or make a real gap far too wide: in one of our tests three times the measured one.", "HSE06 with spin–orbit coupling isn't set up here for magnets.", "Spin–orbit coupling, which is left out, splits a partly filled f shell, and may change this gap markedly.", "Coordinates of k are in the reciprocal axes of the conventional cell.", "The remaining notes are on the crystal's structure and ground state.", "A partly filled 5f shell has several states in r²SCAN, and a calculation can end in one that is up to 0.1 eV per atom above the lowest, with another gap and another ranking of the magnetic orders. In our tests, r²SCAN's volumes for metals with moments on uranium ran from 4% too small to 7% too large.", "DFT can miss strong correlation in the 5f bands of uranium, so the real states at the Fermi level may be quite different.", "r²SCAN+rVV10 can give a metal moments that are too large, or that the real one lacks, and can choose the wrong order."], "caution": "Some of these results are doubtful; see the notes after them.", "values": {"band_gap_eV": 0.79, "gap_type": "between opposite spins", "valence_top_at": "Γ", "conduction_bottom_at": "near k = (0, 0, 0.17)", "least_direct_gap_eV": 0.85, "least_direct_gap_at": "near k = (0, 0, 0.17)", "band_gap_with_spin_orbit_eV": null}, "structure": {"cell": {"a": 10.159, "b": 4.195, "c": 10.224, "beta": 113.11}, "sites": [["Rb", "2e", 0.2124, 0.25, 0.2449], ["Ni", "2e", 0.0855, 0.25, 0.5946], ["U", "2e", 0.6848, 0.25, 0.1553], ["Te", "2e", 0.1053, 0.25, 0.8567], ["Te", "2e", 0.531, 0.25, 0.8242], ["Te", "2e", 0.8162, 0.25, 0.4774]], "relaxed_in": "r²SCAN+rVV10", "starting_structure": "a calculated one from the Alexandria database"}, "ground_state": {"method": "r²SCAN+rVV10", "program": "dft", "energy_above_hull_meV_per_atom": 56, "band_gap_eV": 0.0, "band_gap_with_spin_orbit_eV": 0.0, "magnetic_order": "ferrimagnetic"}, "notes_on_the_results": {"notes": ["The valence top is in the minority spin, and the conduction bottom in the other.", "At their nearest, the two edges' k-points lie 0.11 Å⁻¹ apart.", "HSE06's state is the lower of two that were found with the d or f orbitals filled differently, by 38 meV per atom.", "The structure was relaxed as a metal's, since r²SCAN+rVV10 leaves it no gap.", "The remaining notes are on the crystal's structure and ground state.", "The ground state's moments on uranium are the spins alone, without the orbital moments that spin–orbit coupling brings. The real moments on uranium, and their order, may be quite different, and in many such metals they vanish."]}, "run_times": {"this_property": ["HSE06 single point with band energies, 3 runs (12 atoms, 48 k-points, spin-polarised): from 86 min to 2.9 h (both of those: bands at 10 k-points) on 32 vCPUs (Intel Xeon), summing to 7.3 h.", "PBEsol+U single point, 2 runs (12 atoms, 8 k-points, spin-polarised): 28 s to 3.4 min each on 4 vCPUs (Intel Xeon).", "PBEsol+U search for the lowest filling of the orbitals (12 atoms, 8 k-points, spin-polarised, light settings): 7.3 min on 4 vCPUs (Intel Xeon).", "Together these used 233 vCPU-hours."]}}